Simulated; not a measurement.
{"material": "amorphous Hf₀.₇Lu₀.₃O₁.₈₅ on monolayer MoSe₂", "family": "amorphous insulators on monolayer channels", "design": {"channel": "MoSe2", "host": "Hf", "guest": "Lu", "share": 0.3, "nitrogen": 0}, "what": "one periodic stack of amorphous Hf₀.₇Lu₀.₃O₁.₈₅ and monolayer MoSe₂, with two interfaces", "formula": "Hf28Lu12Mo12H8O78Se24", "method": "A stack is periodic, with one perfect trigonal prismatic sheet of 12 formula units between the two faces of a film of the insulator. The film was melted and quenched alone by the learned potential PET-MAD, with every mass set to 25 u, and four hydrogens on each face, which extra anions balance (two H₂O in an oxide). Restraints kept it within 21 Å, the anions apart, and each hydrogen on an anion near its face. That potential, with D3's dispersion, laid the sheet on the film and set the stack's height. Then r²SCAN+rVV10 relaxed its atoms for up to about eight steps at Γ, and r²SCAN at one other k-point lined up the sheet and the film's middle by the potentials at their atoms. The insulator's edges are medians over 6 cells of the glass alone, which PET-MAD quenched and r²SCAN relaxed. They are from PBE0 with 1/ε∞ of exact exchange, in one snapshot of PET-MAD's zero-point and 300 K vibrations. The sheet is cut from the 2H crystal, as r²SCAN+rVV10 relaxes that. Its edges are the free sheet's in HSE06, each moved as spin–orbit coupling moves r²SCAN's. The code is our DFT code, but for the crystal, the spin–orbit shifts and the glass's ε∞, which are VASP's.", "check_against_measurements": {"summary": "This method failed its check, against 20 barriers for holes by photoemission on MoS₂ and WS₂ of one or more layers. A change of insulator was 1.31 eV off (root mean square), where 0.5 was allowed and predicting no change gives 1.28. The values were 1.0 eV off, and the worst, one each of TiO₂ and ZnO, 2.5 eV. Three changes of channel on silica were 0.95 eV off, against 0.57. Six conduction edges by internal photoemission were from 0.4 eV too low to 1.4 eV too high. These figures are from before hydrogen was tethered to the anions in the melt. The channel's gap, which the barrier for electrons subtracts, is unchecked, as are the density, the permittivity and the bonds.", "properties": {}}, "caveats": ["The barriers rest on the dipoles of the film's faces, which the potential and the assumed amount of hydrogen set, and the standard errors leave that out. The potential feels no long-range field, and nothing keeps a film unpolarised. So a stack's barriers are for the film's middle, between faces whose own can differ by 2 eV. An insulator that is grown on a sheet may meet it quite differently, and its screening of the sheet's gap isn't included.", "A stack has a gap if r²SCAN gives it over 0.3 eV at its one k-point. The others are averaged in, and the mean is unsound if they are the majority.", "By our own rule, a cell is partly crystallised if its cations' strongest Bragg peak is over half a perfect crystal's. Glassy ones have 0.15 to 0.4 of it, and some lie between.", "The hybrid's gaps of these glasses can miss those of real films by about 2 eV either way. Silica's is 9.9 eV against a measured 8.9 (Afanas'ev and Stesmans, 2000).", "The quick quench leaves defects in some films, such as molecules of water, or silicon with under four anions."], "this_stack": {"electron_barrier_ev": 1.886, "hole_barrier_ev": 2.416, "r2scan_gap_at_one_k_point_ev": 1.99}, "mean_of_all_stacks": {"electron_barrier_ev": 2.2, "hole_barrier_ev": 2.101, "percent_with_a_gap": 100.0}, "partly_crystallised": false, "strongest_bragg_peak_of_the_cations": 0.349, "closest_pair_across_without_hydrogen": {"atoms": "Se–O", "angstrom": 2.89}, "hydrogens_on_no_anion": 0, "oxygens_with_two_or_more_hydrogens": 1, "quench_ps": 14.4, "structure_from_learned_potential": {"lattice_angstrom": [[11.46, 0.0, 0.0], [-5.73, 9.924, 0.0], [0.0, 0.0, 24.662]], "sites_fractional": [["Mo", 0.1353, 0.643, 0.0691], ["Se", 0.803, 0.3122, 0.0032], ["Se", 0.8052, 0.3118, 0.1375], ["Mo", 0.3043, 0.9792, 0.0704], ["Se", 0.9687, 0.6447, 0.003], ["Se", 0.9721, 0.6451, 0.1376], ["Mo", 0.1378, 0.1451, 0.0706], ["Se", 0.8045, 0.811, 0.0038], ["Se", 0.8051, 0.8125, 0.1381], ["Mo", 0.3035, 0.478, 0.0703], ["Se", 0.972, 0.1442, 0.0027], ["Se", 0.9714, 0.1463, 0.1374], ["Mo", 0.472, 0.8123, 0.0703], ["Se", 0.1376, 0.4771, 0.0021], ["Se", 0.1341, 0.4763, 0.1356], ["Mo", 0.4715, 0.312, 0.0715], ["Se", 0.1378, 0.9787, 0.0034], ["Se", 0.1382, 0.9788, 0.1377], ["Mo", 0.6381, 0.6457, 0.0713], ["Se", 0.3055, 0.3117, 0.0039], ["Se", 0.3036, 0.3123, 0.1379], ["Mo", 0.8061, 0.9788, 0.0705], ["Se", 0.4721, 0.6455, 0.0035], ["Se", 0.469, 0.6449, 0.1373], ["Mo", 0.6386, 0.1452, 0.0708], ["Se", 0.3049, 0.8126, 0.0031], ["Se", 0.3012, 0.8091, 0.1355], ["Mo", 0.8039, 0.4787, 0.0711], ["Se", 0.4719, 0.1462, 0.0039], ["Se", 0.4711, 0.144, 0.138], ["Mo", 0.9712, 0.812, 0.0708], ["Se", 0.6372, 0.4787, 0.0044], ["Se", 0.6376, 0.4791, 0.1387], ["Mo", 0.9697, 0.3103, 0.0693], ["Se", 0.6399, 0.9796, 0.0038], ["Se", 0.6393, 0.9785, 0.1371], ["Hf", 0.2503, 0.6149, 0.725], ["Hf", 0.2235, 0.2775, 0.761], ["Lu", 0.0927, 0.7466, 0.6416], ["O", 0.6708, 0.7058, 0.3646], ["Hf", 0.6771, 0.8516, 0.6617], ["O", 0.9277, 0.8645, 0.4898], ["O", 0.9073, 0.6421, 0.6868], ["Lu", 0.2008, 0.9932, 0.443], ["Hf", 0.4623, 0.9226, 0.8089], ["O", 0.0731, 0.2081, 0.5987], ["O", 0.3893, 0.5532, 0.3419], ["O", 0.4014, 0.1638, 0.4645], ["O", 0.0336, 0.2173, 0.7728], ["O", 0.8306, 0.8297, 0.6213], ["O", 0.3934, 0.3416, 0.3065], ["O", 0.6174, 0.2749, 0.5428], ["O", 0.5905, 0.0726, 0.4758], ["Hf", 0.5717, 0.8969, 0.5169], ["Hf", 0.8107, 0.4494, 0.3579], ["O", 0.8948, 0.2813, 0.6692], ["Lu", 0.7074, 0.8949, 0.3289], ["O", 0.1172, 0.9469, 0.6699], ["O", 0.1498, 0.1335, 0.4888], ["O", 0.2583, 0.8764, 0.8271], ["O", 0.873, 0.9547, 0.3911], ["Hf", 0.1952, 0.9285, 0.7571], ["O", 0.3008, 0.4791, 0.7522], ["O", 0.5822, 0.7336, 0.2647], ["O", 0.5216, 0.0, 0.5763], ["O", 0.505, 0.8521, 0.3398], ["O", 0.7302, 0.5741, 0.5568], ["Lu", 0.4869, 0.632, 0.4201], ["O", 0.2501, 0.5771, 0.2402], ["Hf", 0.0462, 0.369, 0.6041], ["Hf", 0.2038, 0.7197, 0.5259], ["O", 0.646, 0.4218, 0.3196], ["Hf", 0.1448, 0.7194, 0.3809], ["O", 0.8327, 0.4646, 0.4918], ["O", 0.5005, 0.933, 0.8862], ["O", 0.8586, 0.3125, 0.5636], ["O", 0.5712, 0.4115, 0.6863], ["Lu", 0.948, 0.0746, 0.4649], ["O", 0.459, 0.9098, 0.2331], ["O", 0.3856, 0.7139, 0.5243], ["Hf", 0.4062, 0.7406, 0.2728], ["O", 0.0283, 0.6966, 0.5582], ["O", 0.5962, 0.7805, 0.5816], ["O", 0.5032, 0.1523, 0.6584], ["O", 0.2371, 0.8031, 0.7089], ["O", 0.6518, 0.3227, 0.421], ["Hf", 0.4815, 0.2758, 0.3648], ["O", 0.1408, 0.5163, 0.3713], ["Hf", 0.775, 0.7813, 0.5448], ["O", 0.7682, 0.9565, 0.5181], ["Hf", 0.8852, 0.4576, 0.7005], ["Hf", 0.3255, 0.2999, 0.4702], ["Lu", 0.5577, 0.5543, 0.3024], ["Lu", 0.5466, 0.3938, 0.601], ["O", 0.1907, 0.093, 0.7949], ["O", 0.9818, 0.6057, 0.3289], ["Hf", 0.7667, 0.2684, 0.4782], ["O", 0.4581, 0.5181, 0.6243], ["O", 0.4512, 0.7412, 0.6715], ["O", 0.6739, 0.0295, 0.7979], ["O", 0.9354, 0.2492, 0.4836], ["O", 0.2804, 0.2114, 0.393], ["Lu", 0.8865, 0.8086, 0.7112], ["O", 0.7443, 0.4, 0.6331], ["O", 0.1404, 0.1282, 0.3022], ["Hf", 0.9074, 0.224, 0.3423], ["O", 0.0069, 0.525, 0.6295], ["O", 0.0117, 0.831, 0.7766], ["O", 0.3091, 0.8893, 0.4096], ["Hf", 0.2404, 0.348, 0.3473], ["Hf", 0.1737, 0.1236, 0.6256], ["O", 0.8878, 0.3513, 0.4066], ["Hf", 0.6583, 0.4812, 0.4729], ["O", 0.7238, 0.0828, 0.3704], ["O", 0.8845, 0.3608, 0.3], ["Hf", 0.438, 0.1015, 0.5344], ["O", 0.0466, 0.8258, 0.3979], ["O", 0.2759, 0.7629, 0.606], ["O", 0.0586, 0.5277, 0.742], ["O", 0.5399, 0.8357, 0.4405], ["O", 0.4795, 0.4135, 0.5192], ["Hf", 0.5329, 0.2532, 0.731], ["O", 0.2512, 0.2401, 0.686], ["O", 0.6662, 0.7148, 0.7153], ["Hf", 0.8494, 0.7771, 0.4156], ["Hf", 0.8662, 0.5048, 0.5706], ["O", 0.1374, 0.4902, 0.5372], ["O", 0.6727, 0.6747, 0.4718], ["Hf", 0.0972, 0.5176, 0.2923], ["O", 0.2382, 0.7283, 0.3116], ["O", 0.2746, 0.4393, 0.4427], ["O", 0.4811, 0.11, 0.3477], ["O", 0.6477, 0.0125, 0.6736], ["O", 0.0972, 0.3364, 0.2962], ["O", 0.0542, 0.2484, 0.396], ["O", 0.425, 0.0434, 0.757], ["O", 0.2178, 0.5063, 0.6491], ["O", 0.8686, 0.07, 0.2837], ["O", 0.339, 0.1735, 0.5815], ["O", 0.5029, 0.4386, 0.4167], ["Hf", 0.0869, 0.4255, 0.4483], ["O", 0.8017, 0.5833, 0.4101], ["Hf", 0.516, 0.9868, 0.3931], ["O", 0.4278, 0.3285, 0.7717], ["Lu", 0.4912, 0.5241, 0.7125], ["O", 0.7259, 0.3106, 0.7438], ["Lu", 0.4314, 0.9317, 0.6618], ["Hf", 0.3808, 0.633, 0.6015], ["O", 0.8484, 0.9762, 0.7046], ["O", 0.39, 0.7467, 0.7787], ["O", 0.2656, 0.9186, 0.5149], ["O", 0.1204, 0.6255, 0.4549], ["Lu", 0.6975, 0.1948, 0.6213], ["Lu", 0.844, 0.14, 0.737], ["H", 0.4522, 0.9791, 0.2525], ["H", 0.1976, 0.1494, 0.2708], ["H", 0.8741, 0.0928, 0.2458], ["H", 0.0497, 0.0984, 0.289], ["H", 0.4447, 0.9023, 0.918], ["H", 0.0992, 0.0452, 0.8085], ["H", 0.1932, 0.8005, 0.8476], ["H", 0.7083, 0.0367, 0.8343]]}, "structure_after_r2scan": {"lattice_angstrom": [[11.46, 0.0, 0.0], [-5.73, 9.924, 0.0], [0.0, 0.0, 24.662]], "sites_fractional": [["Mo", 0.1117, 0.598, 0.0724], ["Se", 0.7781, 0.2662, 0.0058], ["Se", 0.7794, 0.2658, 0.1409], ["Mo", 0.2796, 0.9336, 0.073], ["Se", 0.9446, 0.5989, 0.0059], ["Se", 0.947, 0.5991, 0.1409], ["Mo", 0.1132, 0.0999, 0.0734], ["Se", 0.7795, 0.7652, 0.006], ["Se", 0.78, 0.7663, 0.1412], ["Mo", 0.2785, 0.4327, 0.0736], ["Se", 0.9466, 0.0992, 0.0057], ["Se", 0.9462, 0.1003, 0.1405], ["Mo", 0.4465, 0.7664, 0.0736], ["Se", 0.1124, 0.4317, 0.0053], ["Se", 0.1101, 0.4314, 0.1402], ["Mo", 0.4459, 0.2665, 0.0736], ["Se", 0.1124, 0.933, 0.0059], ["Se", 0.1134, 0.9332, 0.1408], ["Mo", 0.6128, 0.5999, 0.0737], ["Se", 0.2797, 0.2666, 0.0062], ["Se", 0.2792, 0.2664, 0.1412], ["Mo", 0.7806, 0.9323, 0.0731], ["Se", 0.446, 0.5996, 0.0063], ["Se", 0.4452, 0.5989, 0.141], ["Mo", 0.6127, 0.0994, 0.0735], ["Se", 0.28, 0.7665, 0.0056], ["Se", 0.2767, 0.765, 0.1391], ["Mo", 0.7791, 0.4328, 0.0737], ["Se", 0.4466, 0.1005, 0.0059], ["Se", 0.4458, 0.0995, 0.1407], ["Mo", 0.9463, 0.766, 0.0735], ["Se", 0.6125, 0.4332, 0.0064], ["Se", 0.6125, 0.4331, 0.1414], ["Mo", 0.9451, 0.2658, 0.0726], ["Se", 0.6143, 0.933, 0.0065], ["Se", 0.6154, 0.9334, 0.1404], ["Hf", 0.2587, 0.6274, 0.7237], ["Hf", 0.233, 0.2906, 0.7598], ["Lu", 0.1011, 0.7593, 0.6403], ["O", 0.6771, 0.717, 0.3641], ["Hf", 0.6849, 0.8648, 0.6605], ["O", 0.9348, 0.877, 0.4897], ["O", 0.9156, 0.6558, 0.6856], ["Lu", 0.208, 0.0075, 0.4413], ["Hf", 0.4684, 0.9349, 0.8087], ["O", 0.0847, 0.2245, 0.5989], ["O", 0.3962, 0.5686, 0.3414], ["O", 0.4103, 0.1793, 0.4625], ["O", 0.0423, 0.2292, 0.77], ["O", 0.8392, 0.8434, 0.6202], ["O", 0.3984, 0.356, 0.3062], ["O", 0.6251, 0.2907, 0.5409], ["O", 0.5947, 0.0852, 0.475], ["Hf", 0.5797, 0.9107, 0.515], ["Hf", 0.8155, 0.4612, 0.3579], ["O", 0.9026, 0.295, 0.6681], ["Lu", 0.7122, 0.9069, 0.3291], ["O", 0.1248, 0.9595, 0.6691], ["O", 0.1566, 0.1454, 0.4884], ["O", 0.2649, 0.8887, 0.8256], ["O", 0.8787, 0.9661, 0.3906], ["Hf", 0.2028, 0.9412, 0.7556], ["O", 0.3091, 0.4922, 0.751], ["O", 0.5875, 0.7479, 0.2641], ["O", 0.5315, 0.0148, 0.5754], ["O", 0.5118, 0.8723, 0.3364], ["O", 0.738, 0.5871, 0.5559], ["Lu", 0.4928, 0.643, 0.4203], ["O", 0.2515, 0.587, 0.2387], ["Hf", 0.054, 0.3834, 0.6033], ["Hf", 0.2133, 0.7347, 0.5247], ["O", 0.6519, 0.4364, 0.3197], ["Hf", 0.1499, 0.7311, 0.3807], ["O", 0.8409, 0.4766, 0.4908], ["O", 0.5, 0.9388, 0.8861], ["O", 0.8659, 0.3257, 0.5628], ["O", 0.5817, 0.4257, 0.6865], ["Lu", 0.9555, 0.0883, 0.4635], ["O", 0.4447, 0.9124, 0.2306], ["O", 0.3946, 0.727, 0.5223], ["Hf", 0.4085, 0.7498, 0.2722], ["O", 0.0375, 0.7094, 0.5568], ["O", 0.6046, 0.794, 0.5802], ["O", 0.512, 0.1677, 0.6574], ["O", 0.2446, 0.8149, 0.7074], ["O", 0.6594, 0.3354, 0.4202], ["Hf", 0.487, 0.2898, 0.3645], ["O", 0.1467, 0.5244, 0.3707], ["Hf", 0.781, 0.7937, 0.5438], ["O", 0.7752, 0.9701, 0.5163], ["Hf", 0.8932, 0.4714, 0.6995], ["Hf", 0.3322, 0.3132, 0.4702], ["Lu", 0.5632, 0.5677, 0.3014], ["Lu", 0.554, 0.404, 0.6009], ["O", 0.1999, 0.1062, 0.794], ["O", 0.9878, 0.6172, 0.3294], ["Hf", 0.774, 0.2808, 0.4772], ["O", 0.4661, 0.5315, 0.6241], ["O", 0.4605, 0.7558, 0.6699], ["O", 0.6813, 0.0447, 0.7977], ["O", 0.9428, 0.2622, 0.4831], ["O", 0.2861, 0.2251, 0.3925], ["Lu", 0.8954, 0.8231, 0.71], ["O", 0.7523, 0.4136, 0.6319], ["O", 0.1467, 0.1445, 0.3004], ["Hf", 0.913, 0.2372, 0.3422], ["O", 0.0141, 0.538, 0.6288], ["O", 0.0204, 0.8443, 0.7755], ["O", 0.3153, 0.9032, 0.4075], ["Hf", 0.2444, 0.3613, 0.3469], ["Hf", 0.1825, 0.1359, 0.6241], ["O", 0.8956, 0.3656, 0.4062], ["Hf", 0.6648, 0.4929, 0.4727], ["O", 0.7313, 0.0969, 0.372], ["O", 0.8871, 0.3717, 0.3], ["Hf", 0.4475, 0.1151, 0.5321], ["O", 0.0523, 0.8383, 0.3975], ["O", 0.2854, 0.7771, 0.6044], ["O", 0.0672, 0.5407, 0.7407], ["O", 0.5487, 0.8498, 0.4381], ["O", 0.4855, 0.4274, 0.5193], ["Hf", 0.5411, 0.2659, 0.7305], ["O", 0.2615, 0.2502, 0.6851], ["O", 0.6755, 0.728, 0.7137], ["Hf", 0.8556, 0.7893, 0.4156], ["Hf", 0.8738, 0.5184, 0.5694], ["O", 0.1463, 0.5041, 0.5368], ["O", 0.6787, 0.6873, 0.4717], ["Hf", 0.1006, 0.5288, 0.2916], ["O", 0.2434, 0.7349, 0.3127], ["O", 0.2815, 0.4519, 0.4422], ["O", 0.4892, 0.126, 0.3465], ["O", 0.6566, 0.0267, 0.6728], ["O", 0.101, 0.3482, 0.2957], ["O", 0.0596, 0.2589, 0.3957], ["O", 0.4327, 0.0541, 0.7548], ["O", 0.2261, 0.5221, 0.6479], ["O", 0.873, 0.0816, 0.284], ["O", 0.3476, 0.1859, 0.5801], ["O", 0.5097, 0.4508, 0.417], ["Hf", 0.0939, 0.4387, 0.4476], ["O", 0.8083, 0.5957, 0.4104], ["Hf", 0.5217, 0.0013, 0.3916], ["O", 0.4355, 0.34, 0.7714], ["Lu", 0.5001, 0.5375, 0.7122], ["O", 0.7342, 0.3227, 0.7429], ["Lu", 0.44, 0.9457, 0.6612], ["Hf", 0.3894, 0.6465, 0.6001], ["O", 0.8559, 0.9894, 0.7037], ["O", 0.4001, 0.7621, 0.777], ["O", 0.2759, 0.9328, 0.5127], ["O", 0.1285, 0.6385, 0.4542], ["Lu", 0.7054, 0.2081, 0.6203], ["Lu", 0.8505, 0.1537, 0.7359], ["H", 0.4614, 0.9916, 0.2506], ["H", 0.2079, 0.1664, 0.2702], ["H", 0.8811, 0.1033, 0.2459], ["H", 0.0577, 0.1165, 0.2855], ["H", 0.4509, 0.9091, 0.9194], ["H", 0.11, 0.0597, 0.8091], ["H", 0.2029, 0.8211, 0.8502], ["H", 0.7167, 0.0501, 0.8337]]}, "definitions": "The barrier for holes is the channel's valence edge less the insulator's, and that for electrons is the insulator's conduction edge less the channel's. By our own rule, the glass's valence edge passes over one filled level for every 20 anions, which in oxides usually puts it 0.2 to 0.7 eV under the highest, and with nitrogen can put it further. Its conduction edge passes over up to as many empty levels that are spread over fewer than ten atoms.", "run_times": ["r²SCAN and HSE06 on the channel in our DFT code, 2 runs (3 to 12 atoms): 10 to 58 s each on 16 vCPUs (AMD EPYC).", "melt, quench and vibrations of the glass with PET-MAD, 6 runs (97 atoms): 1,562 to 2,015 s each on 4 vCPUs (AMD EPYC).", "r²SCAN relaxation of the glass in our DFT code, 6 runs (97 atoms): 125 to 621 s each on 16 vCPUs (AMD EPYC, Intel Xeon).", "levels of the glass in our DFT code, once with HSE06 and twice with dielectric-dependent PBE0, 6 runs (97 atoms): 399 to 731 s each on 16 vCPUs (AMD EPYC, Intel Xeon).", "melt and quench of the film with PET-MAD, 16 runs (126 atoms): 710 to 1,511 s each on 4 vCPUs (AMD EPYC, Intel Xeon).", "relaxation of the sheet on the film with PET-MAD and D3, 16 runs (162 atoms): 271 to 607 s each on 4 vCPUs (AMD EPYC, Intel Xeon).", "r²SCAN+rVV10 relaxation of the stack in our DFT code, 16 runs (162 atoms): 100 to 324 s each on 16 vCPUs (AMD EPYC, Intel Xeon)."]}